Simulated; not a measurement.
{"material": "amorphous SiO₂/largely crystalline HfO₂ with an oxide layer of 75% Tl and 25% Sc", "family": "dipole layers between amorphous silica and largely crystalline hafnia", "design": {"dopant": "Sc", "codopant": "Tl", "share": 75}, "added_cations_1e14_per_cm2": {"Sc": 1.81, "Tl": 5.44}, "method": "Learned potentials made this structure. NEP89 quenched the two films, and PET-MAD relaxed them, and then, with every mass set to 25 u, melted the middle of the stack at 5000 K, held it at 3200 K for 4.5 ps, cooled it to 1400 K in 9 ps and then to 100 K, and relaxed it. r²SCAN at 500 eV (PAW, Γ point, dipole correction) then relaxed it for up to 12 steps, towards 0.12 eV/Å. Atoms tagged 0 stayed where the potentials put them, and those tagged 2 moved as one body. The undoped stacks' and crystalline oxides' values were calculated beforehand in the DFT code, with the same PAW files. A threshold shift is the vacuum step of a blank, which is the same stack with a layer of HfO₂, less this stack's.", "check_against_measurements": "This method missed its check: for six elements, differences between mean shifts were 0.32 V off, where 0.25 was allowed and predicting no change gives 0.44. That supports a large change's direction, and not its size. The other quantities are unchecked. Measured with Sc alone, in other stacks: −0.05 V for a whole film of its oxide, with fixed charge taken out (Adachi et al., ECS Transactions 11(4), 157, 2007). No measured shift was compared for Tl.", "limits": "There is no silicon channel, gate metal or fixed charge, and the layer was put at the interface by hand. The potentials have no explicit long-range electrostatics. PET-MAD's energies favour large dipoles more than r²SCAN's do, so it probably exaggerates differences between layers. The slab's free faces can set its gap. The melt's height is fixed by an assumed volume for each oxide, which the added thickness mostly repeats.", "note": "This is one small glass. Its step scatters from glass to glass by 0.6 to 1.2 V, depending on the layer, so only the mean of many is a prediction. A state's shares are as the DFT code divides it among the atoms, and another division would give other shares.", "zero_of_the_shifts": "The blank only adds HfO₂ to HfO₂, which should shift nothing, yet its vacuum step lies 0.26 ± 0.05 V from that of the stack with no layer, for an unknown cause. So the zero of these shifts is unsure by about that much, and those from the blank were mostly more negative than the measured ones.", "threshold_shift_of_all_cells_V": {"mean": -1.043, "standard_error": 0.072, "cells": 125, "mean_from_the_stack_with_no_layer": -0.776}, "r2SCAN": {"vacuum_step_hafnia_less_silica_eV": -0.91, "slab_gap_eV": 2.945, "highest_filled_state_shares": {"O": 0.62, "Si": 0.0, "Hf": 0.04, "Tl": 0.34, "Sc": 0.0}, "lowest_empty_state_shares": {"O": 0.28, "Si": 0.0, "Hf": 0.12, "Tl": 0.6, "Sc": 0.01}, "threshold_shift_V": -0.38, "largest_force_left_eV_per_angstrom": 0.094, "dopants": {"Sc": {"effective_coordination_number": 4.34, "oxygen_bond_angstrom": 2.05, "share_of_its_oxygens_on_Si": 0.38, "share_of_its_oxygens_on_Hf": 0.62}, "Tl": {"effective_coordination_number": 4.27, "oxygen_bond_angstrom": 2.694, "share_of_its_oxygens_on_Si": 0.3, "share_of_its_oxygens_on_Hf": 0.7}}, "Si_O_Si_bridges": 45, "oxygens_on_one_Si": 6, "O_O_bonds": 0}, "structure_from_the_learned_potentials": {"cell_angstrom": [10.5, 10.5, 29.0], "elements": "O Si O Si O O O Si Si Si Si O O O O O O O Si O O O O O O O O Si Si O O O Si Si Si Si O O O O O Si O Si Si O O Si O O O Si Si Si O O Si O O O O O O O O O O Si Si O O Si O O O Hf Hf O O O O Hf Hf O O Hf O O O Hf Hf O Hf O O O O O O Hf Hf Hf O Hf Hf O O O O O O O O O Hf Hf Hf O O O O Hf Hf O O O Hf O O Hf O Hf Hf O Hf O O O O Hf O O O O O Tl Tl O O Tl O O Tl Sc Sc Tl O Tl", "tags": "00011100100010000111001100100010110000110000111000011111110011111011111012211122112222122111112111222211121111111112222122222211112121212212222211111111111111", "positions_angstrom": [[5.39, 8.342, 5.788], [2.246, 3.444, 5.872], [2.34, 6.485, 7.856], [2.39, 8.906, 11.479], [9.132, 5.256, 10.573], [6.177, 9.32, 12.589], [1.194, 2.421, 5.154], [0.856, 8.887, 6.37], [7.901, 4.372, 10.031], [4.861, 2.137, 6.486], [2.404, 6.354, 6.227], [0.125, 1.775, 7.479], [9.636, 9.395, 10.309], [1.341, 10.381, 5.933], [5.27, 7.155, 8.103], [6.27, 3.005, 6.498], [5.158, 4.375, 8.346], [3.418, 3.667, 10.074], [1.541, 1.26, 11.173], [5.747, 6.725, 12.507], [3.773, 2.955, 5.579], [7.704, 4.504, 8.382], [8.87, 9.634, 12.874], [6.266, 4.492, 13.841], [3.962, 6.274, 5.858], [1.108, 8.76, 7.968], [2.416, 8.049, 10.112], [6.443, 4.4, 7.351], [5.823, 9.786, 6.401], [7.312, 9.922, 5.812], [7.436, 0.326, 10.3], [1.628, 7.661, 5.632], [6.812, 5.466, 12.624], [7.089, 1.81, 10.912], [0.986, 2.712, 8.459], [5.941, 8.342, 8.959], [6.418, 5.698, 6.359], [5.719, 9.681, 8.03], [2.593, 0.016, 11.246], [0.895, 8.782, 12.163], [4.353, 1.982, 8.037], [0.433, 1.247, 5.976], [5.031, 0.62, 5.928], [8.786, 10.09, 6.365], [10.078, 9.728, 11.822], [5.198, 8.341, 10.382], [3.642, 8.412, 12.408], [1.553, 7.498, 8.869], [9.752, 8.802, 6.102], [9.444, 0.815, 5.513], [1.853, 4.984, 5.536], [2.596, 4.003, 11.414], [0.132, 5.205, 10.049], [5.23, 8.145, 11.985], [0.148, 0.764, 11.832], [2.043, 2.551, 12.041], [7.418, 9.531, 13.658], [5.646, 2.313, 10.26], [0.121, 3.906, 9.106], [8.699, 10.322, 7.981], [7.532, 8.34, 9.255], [6.731, 4.84, 11.08], [8.306, 5.845, 13.066], [0.302, 6.655, 9.39], [1.482, 1.734, 9.643], [2.088, 3.343, 7.47], [1.326, 4.971, 11.118], [8.317, 9.767, 9.44], [4.659, 3.074, 9.212], [8.206, 2.799, 10.272], [7.068, 1.896, 12.514], [5.295, 6.881, 6.501], [9.325, 1.493, 15.308], [7.758, 0.541, 23.842], [7.43, 9.291, 22.029], [6.839, 7.924, 16.386], [8.675, 0.744, 17.223], [1.089, 7.393, 20.254], [10.199, 0.546, 23.791], [4.902, 9.297, 21.832], [1.129, 0.546, 20.135], [5.122, 4.871, 15.489], [1.068, 4.041, 22.317], [2.508, 4.04, 23.844], [4.949, 7.546, 23.791], [8.904, 5.791, 23.417], [8.722, 4.004, 15.601], [7.758, 4.041, 23.846], [2.181, 2.291, 22.03], [0.294, 2.198, 19.206], [9.959, 7.624, 17.128], [4.266, 3.012, 15.104], [0.108, 2.889, 16.158], [6.454, 0.191, 20.138], [2.508, 0.54, 23.843], [7.485, 8.222, 14.565], [7.029, 0.274, 14.606], [8.986, 0.445, 19.259], [7.43, 2.292, 22.03], [3.653, 5.79, 23.418], [3.654, 9.289, 23.417], [6.318, 4.042, 22.319], [5.867, 9.108, 17.675], [9.947, 5.786, 19.748], [1.482, 9.15, 19.436], [2.18, 9.291, 22.029], [1.67, 2.07, 15.12], [8.112, 6.384, 16.754], [8.233, 4.954, 19.317], [0.617, 4.063, 20.137], [0.136, 5.855, 17.887], [5.91, 4.453, 17.243], [1.504, 3.042, 17.803], [7.178, 2.083, 16.772], [7.87, 4.336, 17.452], [1.067, 0.541, 22.318], [8.904, 2.292, 23.419], [10.199, 4.046, 23.788], [10.153, 2.298, 21.833], [0.197, 0.985, 17.356], [7.759, 7.541, 23.843], [1.068, 7.541, 22.315], [8.904, 9.291, 23.418], [2.508, 7.54, 23.842], [10.152, 9.3, 21.832], [10.152, 5.8, 21.832], [8.329, 9.306, 20.109], [3.364, 9.178, 19.222], [9.26, 7.81, 19.281], [5.279, 9.203, 19.53], [2.18, 5.79, 22.029], [2.514, 3.778, 14.374], [6.318, 7.541, 22.318], [9.304, 2.898, 17.975], [6.317, 0.54, 22.317], [3.14, 5.278, 15.529], [7.431, 5.79, 22.031], [10.199, 7.546, 23.788], [6.633, 7.912, 20.179], [3.653, 2.29, 23.419], [4.903, 2.297, 21.835], [4.948, 4.045, 23.79], [4.949, 0.543, 23.79], [4.902, 5.8, 21.834], [8.556, 9.221, 16.97], [4.701, 1.139, 13.228], [5.371, 2.412, 18.974], [10.395, 7.277, 15.272], [3.344, 4.568, 12.691], [3.202, 1.283, 16.774], [0.607, 4.4, 14.764], [5.314, 6.862, 15.748], [0.633, 10.135, 14.961], [9.467, 5.677, 14.623], [7.559, 2.223, 14.672], [2.59, 5.182, 18.466], [1.024, 8.749, 17.592], [2.916, 7.724, 15.51]]}, "structure_after_r2SCAN": {"cell_angstrom": [10.5, 10.5, 29.0], "elements": "O Si O Si O O O Si Si Si Si O O O O O O O Si O O O O O O O O Si Si O O O Si Si Si Si O O O O O Si O Si Si O O Si O O O Si Si Si O O Si O O O O O O O O O O Si Si O O Si O O O Hf Hf O O O O Hf Hf O O Hf O O O Hf Hf O Hf O O O O O O Hf Hf Hf O Hf Hf O O O O O O O O O Hf Hf Hf O O O O Hf Hf O O O Hf O O Hf O Hf Hf O Hf O O O O Hf O O O O O Tl Tl O O Tl O O Tl Sc Sc Tl O Tl", "tags": "00011100100010000111001100100010110000110000111000011111110011111011111012211122112222122111112111222211121111111112222122222211112121212212222211111111111111", "positions_angstrom": [[5.39, 8.342, 5.788], [2.246, 3.444, 5.872], [2.34, 6.485, 7.856], [2.381, 8.901, 11.47], [9.126, 5.255, 10.561], [6.173, 9.293, 12.524], [1.194, 2.421, 5.154], [0.856, 8.887, 6.37], [7.9, 4.365, 10.022], [4.861, 2.137, 6.486], [2.404, 6.354, 6.227], [0.125, 1.775, 7.479], [9.643, 9.388, 10.293], [1.341, 10.381, 5.933], [5.27, 7.155, 8.103], [6.27, 3.005, 6.498], [5.158, 4.375, 8.346], [3.415, 3.656, 10.07], [1.532, 1.257, 11.168], [5.703, 6.696, 12.441], [3.773, 2.955, 5.579], [7.704, 4.504, 8.382], [8.861, 9.601, 12.846], [6.197, 4.454, 13.767], [3.962, 6.274, 5.858], [1.108, 8.76, 7.968], [2.416, 8.04, 10.109], [6.443, 4.4, 7.351], [5.823, 9.786, 6.401], [7.312, 9.922, 5.812], [7.436, 0.32, 10.284], [1.628, 7.661, 5.632], [6.754, 5.432, 12.575], [7.089, 1.801, 10.893], [0.986, 2.712, 8.459], [5.941, 8.342, 8.959], [6.418, 5.698, 6.359], [5.719, 9.681, 8.03], [2.579, 0.01, 11.23], [0.888, 8.764, 12.143], [4.353, 1.982, 8.037], [0.433, 1.247, 5.976], [5.031, 0.62, 5.928], [8.786, 10.09, 6.365], [10.076, 9.714, 11.809], [5.162, 8.356, 10.355], [3.626, 8.4, 12.399], [1.553, 7.498, 8.869], [9.752, 8.802, 6.102], [9.444, 0.815, 5.513], [1.853, 4.984, 5.536], [2.596, 4.016, 11.402], [0.124, 5.211, 10.038], [5.205, 8.127, 11.949], [0.14, 0.753, 11.817], [2.028, 2.558, 12.031], [7.404, 9.466, 13.606], [5.651, 2.304, 10.242], [0.121, 3.906, 9.106], [8.699, 10.322, 7.981], [7.528, 8.334, 9.26], [6.695, 4.817, 11.028], [8.253, 5.788, 12.999], [0.292, 6.657, 9.37], [1.481, 1.734, 9.641], [2.088, 3.343, 7.47], [1.326, 4.98, 11.099], [8.32, 9.759, 9.437], [4.663, 3.073, 9.21], [8.213, 2.795, 10.274], [7.058, 1.872, 12.494], [5.295, 6.881, 6.501], [9.298, 1.363, 15.217], [7.624, 0.337, 23.712], [7.296, 9.087, 21.899], [6.775, 7.793, 16.27], [8.62, 0.577, 17.099], [0.962, 7.192, 20.118], [10.065, 0.342, 23.662], [4.767, 9.093, 21.703], [1.031, 0.352, 20.014], [5.048, 4.769, 15.418], [0.933, 3.837, 22.188], [2.373, 3.836, 23.714], [4.814, 7.342, 23.661], [8.77, 5.587, 23.288], [8.684, 3.865, 15.492], [7.624, 3.837, 23.716], [2.046, 2.087, 21.9], [0.215, 2.02, 19.11], [9.886, 7.446, 17.012], [4.25, 2.89, 15.012], [0.072, 2.745, 16.078], [6.341, -0.002, 20.024], [2.374, 0.336, 23.714], [7.43, 8.127, 14.464], [7.003, 0.19, 14.569], [8.867, 0.257, 19.134], [7.296, 2.088, 21.901], [3.518, 5.586, 23.289], [3.519, 9.085, 23.288], [6.183, 3.838, 22.189], [5.835, 8.983, 17.57], [9.859, 5.599, 19.624], [1.398, 8.958, 19.329], [2.046, 9.087, 21.9], [1.663, 1.926, 15.073], [8.031, 6.243, 16.633], [8.14, 4.769, 19.224], [0.513, 3.878, 20.024], [-0.003, 5.625, 17.736], [5.872, 4.35, 17.139], [1.459, 2.863, 17.731], [7.132, 1.974, 16.689], [7.827, 4.21, 17.345], [0.932, 0.337, 22.188], [8.77, 2.088, 23.29], [10.065, 3.842, 23.658], [10.019, 2.094, 21.704], [0.14, 0.799, 17.261], [7.624, 7.337, 23.713], [0.934, 7.337, 22.186], [8.769, 9.087, 23.288], [2.374, 7.336, 23.712], [10.018, 9.096, 21.702], [10.017, 5.596, 21.703], [8.23, 9.114, 19.994], [3.267, 8.912, 19.098], [9.142, 7.618, 19.155], [5.183, 9.006, 19.406], [2.046, 5.586, 21.899], [2.474, 3.635, 14.306], [6.183, 7.337, 22.188], [9.259, 2.732, 17.851], [6.183, 0.336, 22.187], [3.052, 5.102, 15.531], [7.296, 5.586, 21.902], [10.065, 7.342, 23.659], [6.513, 7.707, 20.047], [3.519, 2.086, 23.29], [4.768, 2.093, 21.705], [4.814, 3.841, 23.661], [4.814, 0.339, 23.66], [4.767, 5.596, 21.704], [8.517, 9.057, 16.837], [4.702, 1.053, 13.181], [5.484, 2.205, 18.831], [10.36, 7.115, 15.165], [3.332, 4.571, 12.686], [3.202, 1.218, 16.774], [0.569, 4.231, 14.656], [5.238, 6.764, 15.625], [0.686, 10.02, 14.965], [9.452, 5.515, 14.511], [7.547, 2.152, 14.615], [2.534, 5.029, 18.401], [0.957, 8.548, 17.485], [2.817, 7.548, 15.397]]}, "run_times": ["melt and quench of 2 cells with the learned potential PET-MAD, 64 runs (158 atoms): 2,250 to 5,019 s each on 4 vCPUs (AMD EPYC, Intel Xeon).", "r²SCAN relaxation, 125 runs (158 atoms): 89 to 966 s each on 16 vCPUs (AMD EPYC, Intel Xeon).", "HSE06 single point, 4 runs (158 atoms): 521 to 695 s each on 16 vCPUs (AMD EPYC, Intel Xeon)."]}